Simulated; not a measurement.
{"material": "amorphous ZrO₂ on monolayer WSe₂", "family": "amorphous insulators on monolayer channels", "design": {"channel": "WSe2", "host": "Zr", "guest": null, "share": 0.2, "nitrogen": 0}, "what": "one periodic stack of amorphous ZrO₂ and monolayer WSe₂, with two interfaces", "formula": "W12Zr39H8O82Se24", "method": "A stack is periodic, with one perfect trigonal prismatic sheet of 12 formula units between the two faces of a film of the insulator. The film was melted and quenched alone by the learned potential PET-MAD, with every mass set to 25 u, and four hydrogens on each face, which extra anions balance (two H₂O in an oxide). Restraints kept it within 21 Å, the anions apart, and each hydrogen on an anion near its face. That potential, with D3's dispersion, laid the sheet on the film and set the stack's height. Then r²SCAN+rVV10 relaxed its atoms for up to about eight steps at Γ, and r²SCAN at one other k-point lined up the sheet and the film's middle by the potentials at their atoms. The insulator's edges are medians over 6 cells of the glass alone, which PET-MAD quenched and r²SCAN relaxed. They are from PBE0 with 1/ε∞ of exact exchange, in one snapshot of PET-MAD's zero-point and 300 K vibrations. The sheet is cut from the 2H crystal, as r²SCAN+rVV10 relaxes that. Its edges are the free sheet's in HSE06, each moved as spin–orbit coupling moves r²SCAN's. The code is our DFT code, but for the crystal, the spin–orbit shifts and the glass's ε∞, which are VASP's.", "check_against_measurements": {"summary": "This method failed its check, against 20 barriers for holes by photoemission on MoS₂ and WS₂ of one or more layers. A change of insulator was 1.31 eV off (root mean square), where 0.5 was allowed and predicting no change gives 1.28. The values were 1.0 eV off, and the worst, one each of TiO₂ and ZnO, 2.5 eV. Three changes of channel on silica were 0.95 eV off, against 0.57. Six conduction edges by internal photoemission were from 0.4 eV too low to 1.4 eV too high. These figures are from before hydrogen was tethered to the anions in the melt. The channel's gap, which the barrier for electrons subtracts, is unchecked, as are the density, the permittivity and the bonds.", "properties": {}}, "caveats": ["The barriers rest on the dipoles of the film's faces, which the potential and the assumed amount of hydrogen set, and the standard errors leave that out. The potential feels no long-range field, and nothing keeps a film unpolarised. So a stack's barriers are for the film's middle, between faces whose own can differ by 2 eV. An insulator that is grown on a sheet may meet it quite differently, and its screening of the sheet's gap isn't included.", "A stack has a gap if r²SCAN gives it over 0.3 eV at its one k-point. The others are averaged in, and the mean is unsound if they are the majority.", "By our own rule, a cell is partly crystallised if its cations' strongest Bragg peak is over half a perfect crystal's. Glassy ones have 0.15 to 0.4 of it, and some lie between.", "The hybrid's gaps of these glasses can miss those of real films by about 2 eV either way. Silica's is 9.9 eV against a measured 8.9 (Afanas'ev and Stesmans, 2000).", "The quick quench leaves defects in some films, such as molecules of water, or silicon with under four anions."], "this_stack": {"electron_barrier_ev": 1.131, "hole_barrier_ev": 2.554, "r2scan_gap_at_one_k_point_ev": 2.278}, "mean_of_all_stacks": {"electron_barrier_ev": 1.111, "hole_barrier_ev": 2.574, "percent_with_a_gap": 100.0}, "partly_crystallised": false, "strongest_bragg_peak_of_the_cations": 0.346, "closest_pair_across_without_hydrogen": {"atoms": "Se–O", "angstrom": 2.96}, "hydrogens_on_no_anion": 0, "quench_ps": 13.8, "structure_from_learned_potential": {"lattice_angstrom": [[11.424, 0.0, 0.0], [-5.712, 9.894, 0.0], [0.0, 0.0, 24.237]], "sites_fractional": [["W", 0.1565, 0.6608, 0.0686], ["Se", 0.8234, 0.3266, 0.9995], ["Se", 0.8232, 0.3271, 0.1367], ["W", 0.3226, 0.9942, 0.0681], ["Se", 0.9905, 0.6608, 0.9995], ["Se", 0.9887, 0.6608, 0.1363], ["W", 0.1563, 0.16, 0.0678], ["Se", 0.8222, 0.8264, 0.999], ["Se", 0.824, 0.8284, 0.1363], ["W", 0.3219, 0.4928, 0.0696], ["Se", 0.9899, 0.1604, 0.9991], ["Se", 0.99, 0.1598, 0.1364], ["W", 0.4895, 0.8277, 0.0694], ["Se", 0.1569, 0.4941, 0.0003], ["Se", 0.1551, 0.4933, 0.1375], ["W", 0.4884, 0.3259, 0.0679], ["Se", 0.1568, 0.9941, 0.9988], ["Se", 0.1561, 0.994, 0.1367], ["W", 0.6568, 0.6611, 0.0682], ["Se", 0.323, 0.3283, 0.9996], ["Se", 0.3223, 0.3255, 0.1372], ["W", 0.8238, 0.9939, 0.0677], ["Se", 0.4876, 0.6601, 0.0021], ["Se", 0.4903, 0.6604, 0.1376], ["W", 0.6564, 0.1605, 0.0681], ["Se", 0.3234, 0.8271, 0.0002], ["Se", 0.3224, 0.828, 0.1373], ["W", 0.8233, 0.4932, 0.0676], ["Se", 0.4897, 0.1602, 0.9993], ["Se", 0.4895, 0.1603, 0.1367], ["W", 0.9899, 0.8284, 0.0677], ["Se", 0.6563, 0.4943, 0.9994], ["Se", 0.6563, 0.492, 0.1353], ["W", 0.9897, 0.3266, 0.0683], ["Se", 0.6555, 0.9926, 0.9997], ["Se", 0.6579, 0.9948, 0.137], ["O", 0.1087, 0.8359, 0.8304], ["O", 0.0057, 0.381, 0.5525], ["O", 0.2406, 0.0142, 0.6993], ["O", 0.2604, 0.5454, 0.4652], ["O", 0.763, 0.0098, 0.3494], ["O", 0.4959, 0.7407, 0.549], ["O", 0.2352, 0.2689, 0.6329], ["Zr", 0.9618, 0.6699, 0.7912], ["Zr", 0.4114, 0.5554, 0.7344], ["O", 0.8073, 0.6343, 0.8386], ["O", 0.234, 0.0244, 0.5838], ["O", 0.8582, 0.8449, 0.4058], ["O", 0.6972, 0.1387, 0.4999], ["O", 0.5921, 0.8286, 0.4366], ["Zr", 0.4586, 0.3718, 0.6461], ["O", 0.475, 0.5681, 0.6535], ["Zr", 0.5884, 0.9299, 0.511], ["Zr", 0.7483, 0.1087, 0.6694], ["O", 0.4066, 0.194, 0.4929], ["O", 0.4965, 0.2335, 0.6998], ["O", 0.6598, 0.1426, 0.2723], ["Zr", 0.1249, 0.3813, 0.6338], ["O", 0.9732, 0.2121, 0.4726], ["O", 0.2609, 0.33, 0.3812], ["Zr", 0.3395, 0.9522, 0.4069], ["O", 0.7307, 0.7101, 0.5043], ["O", 0.2632, 0.5117, 0.5847], ["O", 0.1593, 0.696, 0.5234], ["O", 0.0099, 0.2829, 0.265], ["Zr", 0.125, 0.3732, 0.4341], ["Zr", 0.2133, 0.6774, 0.6804], ["Zr", 0.8373, 0.4524, 0.6492], ["O", 0.2169, 0.4915, 0.7042], ["Zr", 0.5573, 0.7662, 0.6313], ["Zr", 0.9031, 0.0459, 0.4205], ["Zr", 0.5881, 0.2198, 0.5357], ["O", 0.9384, 0.204, 0.6328], ["O", 0.7119, 0.9809, 0.5893], ["O", 0.1631, 0.6921, 0.261], ["Zr", 0.875, 0.1791, 0.5472], ["O", 0.6317, 0.6306, 0.7377], ["Zr", 0.8581, 0.888, 0.5608], ["Zr", 0.5618, 0.5309, 0.3011], ["O", 0.8909, 0.8303, 0.7588], ["O", 0.1554, 0.7466, 0.7398], ["O", 0.5039, 0.4645, 0.822], ["Zr", 0.7999, 0.728, 0.6903], ["Zr", 0.3757, 0.5268, 0.5215], ["O", 0.6514, 0.2871, 0.8066], ["O", 0.4228, 0.7429, 0.6955], ["O", 0.0776, 0.0533, 0.4393], ["O", 0.4271, 0.9325, 0.7875], ["O", 0.7791, 0.3044, 0.3549], ["O", 0.9668, 0.442, 0.4415], ["O", 0.8799, 0.6084, 0.7077], ["O", 0.4949, 0.4569, 0.5616], ["Zr", 0.2796, 0.8853, 0.5431], ["O", 0.3498, 0.7924, 0.3589], ["O", 0.8138, 0.3075, 0.7044], ["O", 0.6947, 0.8882, 0.69], ["O", 0.9508, 0.4903, 0.8011], ["O", 0.7408, 0.2572, 0.5995], ["O", 0.0308, 0.106, 0.7224], ["O", 0.1414, 0.8188, 0.3816], ["Zr", 0.1873, 0.363, 0.3099], ["O", 0.5885, 0.6685, 0.8964], ["Zr", 0.2607, 0.9437, 0.7807], ["O", 0.9247, 0.2082, 0.8285], ["Zr", 0.6619, 0.6817, 0.4216], ["O", 0.7991, 0.9778, 0.4962], ["Zr", 0.8508, 0.1999, 0.3142], ["O", 0.999, 0.2203, 0.3689], ["Zr", 0.0158, 0.8342, 0.4415], ["O", 0.3664, 0.4641, 0.2765], ["O", 0.2519, 0.3091, 0.4903], ["O", 0.0195, 0.0943, 0.5628], ["O", 0.4814, 0.0126, 0.5669], ["Zr", 0.6715, 0.6865, 0.8211], ["O", 0.0023, 0.874, 0.5224], ["O", 0.1553, 0.4917, 0.3534], ["Zr", 0.5568, 0.8657, 0.3621], ["O", 0.7129, 0.7256, 0.6088], ["O", 0.3691, 0.1323, 0.3747], ["O", 0.5943, 0.3253, 0.4084], ["Zr", 0.4109, 0.0594, 0.6487], ["O", 0.9465, 0.8934, 0.6394], ["Zr", 0.1502, 0.6634, 0.3395], ["O", 0.7032, 0.5675, 0.3709], ["Zr", 0.561, 0.8852, 0.7596], ["O", 0.0443, 0.5204, 0.6462], ["O", 0.2179, 0.9532, 0.4734], ["O", 0.9363, 0.576, 0.3429], ["O", 0.7138, 0.4112, 0.5034], ["Zr", 0.5663, 0.2158, 0.3387], ["Zr", 0.4017, 0.3039, 0.4296], ["Zr", 0.9887, 0.5344, 0.5181], ["O", 0.5662, 0.6941, 0.3464], ["O", 0.4719, 0.6933, 0.7948], ["Zr", 0.8212, 0.2984, 0.7875], ["O", 0.7106, 0.8839, 0.8114], ["O", 0.673, 0.4839, 0.6384], ["O", 0.7552, 0.09, 0.754], ["O", 0.5462, 0.0145, 0.68], ["Zr", 0.1783, 0.103, 0.5177], ["O", 0.8841, 0.5735, 0.5779], ["O", 0.3373, 0.1328, 0.81], ["O", 0.6944, 0.6491, 0.2473], ["O", 0.4794, 0.229, 0.5996], ["Zr", 0.6969, 0.5537, 0.5536], ["Zr", 0.1137, 0.0689, 0.66], ["Zr", 0.8016, 0.4594, 0.4109], ["O", 0.2812, 0.833, 0.6271], ["O", 0.4991, 0.5069, 0.4505], ["O", 0.3937, 0.372, 0.7266], ["Zr", 0.4864, 0.29, 0.7789], ["O", 0.9126, 0.6345, 0.4576], ["O", 0.4113, 0.9014, 0.4746], ["O", 0.5357, 0.0349, 0.3746], ["Zr", 0.9037, 0.0224, 0.7873], ["O", 0.0067, 0.0213, 0.8516], ["O", 0.5458, 0.3493, 0.2933], ["H", 0.1058, 0.6704, 0.2289], ["H", 0.7175, 0.6187, 0.2141], ["H", 0.6394, 0.1348, 0.2334], ["H", 0.8941, 0.6224, 0.3258], ["H", 0.4778, 0.459, 0.8603], ["H", 0.5205, 0.6934, 0.8939], ["H", 0.0469, 0.9638, 0.8532], ["H", 0.9945, 0.2482, 0.8558]]}, "structure_after_r2scan": {"lattice_angstrom": [[11.424, 0.0, 0.0], [-5.712, 9.894, 0.0], [0.0, 0.0, 24.237]], "sites_fractional": [["W", 0.084, 0.6482, 0.0647], ["Se", 0.7502, 0.3148, 0.9955], ["Se", 0.7496, 0.3146, 0.1337], ["W", 0.2496, 0.981, 0.0642], ["Se", 0.9167, 0.648, 0.9958], ["Se", 0.9166, 0.6481, 0.1332], ["W", 0.083, 0.1476, 0.0645], ["Se", 0.7504, 0.8145, 0.9958], ["Se", 0.7501, 0.8157, 0.1334], ["W", 0.2492, 0.4808, 0.0656], ["Se", 0.9168, 0.1483, 0.9954], ["Se", 0.9163, 0.1474, 0.1334], ["W", 0.4157, 0.8145, 0.0652], ["Se", 0.0836, 0.4812, 0.996], ["Se", 0.0826, 0.4813, 0.1342], ["W", 0.416, 0.314, 0.0642], ["Se", 0.083, 0.9812, 0.9953], ["Se", 0.0836, 0.9815, 0.1335], ["W", 0.5833, 0.6482, 0.0648], ["Se", 0.2493, 0.3151, 0.9957], ["Se", 0.2494, 0.3133, 0.1337], ["W", 0.7504, 0.9813, 0.0643], ["Se", 0.4149, 0.6474, 0.9972], ["Se", 0.4169, 0.6481, 0.1344], ["W", 0.5834, 0.1482, 0.0643], ["Se", 0.25, 0.8142, 0.9954], ["Se", 0.25, 0.8158, 0.1336], ["W", 0.7493, 0.4806, 0.0645], ["Se", 0.4166, 0.1477, 0.9952], ["Se", 0.4163, 0.1477, 0.1331], ["W", 0.9169, 0.8153, 0.0646], ["Se", 0.5833, 0.4817, 0.9955], ["Se", 0.5811, 0.4794, 0.133], ["W", 0.9164, 0.3146, 0.0648], ["Se", 0.5826, 0.9804, 0.9957], ["Se", 0.584, 0.9819, 0.1333], ["O", 0.1293, 0.84, 0.8329], ["O", 0.0247, 0.3836, 0.5539], ["O", 0.2615, 0.018, 0.7005], ["O", 0.2821, 0.5486, 0.4654], ["O", 0.785, 0.015, 0.3509], ["O", 0.5168, 0.7442, 0.5495], ["O", 0.2546, 0.271, 0.6332], ["Zr", 0.9777, 0.6802, 0.7933], ["Zr", 0.4326, 0.56, 0.7342], ["O", 0.8248, 0.6504, 0.8409], ["O", 0.254, 0.0277, 0.5851], ["O", 0.88, 0.8488, 0.407], ["O", 0.7168, 0.1415, 0.5018], ["O", 0.611, 0.831, 0.4363], ["Zr", 0.4781, 0.3744, 0.646], ["O", 0.5, 0.5748, 0.6542], ["Zr", 0.6088, 0.9324, 0.5113], ["Zr", 0.772, 0.1238, 0.6696], ["O", 0.4299, 0.1995, 0.4938], ["O", 0.5164, 0.2344, 0.7013], ["O", 0.6787, 0.1391, 0.2748], ["Zr", 0.144, 0.3855, 0.634], ["O", 0.991, 0.2181, 0.4715], ["O", 0.2859, 0.333, 0.3813], ["Zr", 0.3611, 0.9557, 0.4086], ["O", 0.7506, 0.7144, 0.5049], ["O", 0.2849, 0.5121, 0.5849], ["O", 0.178, 0.6985, 0.5253], ["O", 0.0358, 0.2891, 0.2656], ["Zr", 0.15, 0.3754, 0.4337], ["Zr", 0.2332, 0.6826, 0.6823], ["Zr", 0.8591, 0.4643, 0.6528], ["O", 0.238, 0.4958, 0.704], ["Zr", 0.5797, 0.7739, 0.6321], ["Zr", 0.924, 0.0504, 0.4206], ["Zr", 0.6093, 0.2233, 0.5376], ["O", 0.9602, 0.2056, 0.6335], ["O", 0.7331, 0.9821, 0.59], ["O", 0.1788, 0.6908, 0.2642], ["Zr", 0.8963, 0.1805, 0.5473], ["O", 0.6544, 0.6356, 0.7428], ["Zr", 0.8781, 0.8915, 0.5612], ["Zr", 0.5901, 0.5371, 0.2997], ["O", 0.9304, 0.8486, 0.7568], ["O", 0.1708, 0.7513, 0.7403], ["O", 0.5143, 0.4635, 0.8247], ["Zr", 0.818, 0.7428, 0.6934], ["Zr", 0.399, 0.533, 0.5217], ["O", 0.6696, 0.2908, 0.8081], ["O", 0.4433, 0.7473, 0.6959], ["O", 0.0984, 0.057, 0.441], ["O", 0.4474, 0.9365, 0.787], ["O", 0.8023, 0.3079, 0.3551], ["O", 0.9917, 0.4506, 0.4413], ["O", 0.895, 0.616, 0.7091], ["O", 0.5156, 0.4598, 0.5617], ["Zr", 0.2989, 0.8882, 0.5449], ["O", 0.3715, 0.7979, 0.3589], ["O", 0.8383, 0.3166, 0.7067], ["O", 0.717, 0.8829, 0.6921], ["O", 0.9631, 0.4978, 0.803], ["O", 0.7593, 0.2581, 0.6029], ["O", 0.0557, 0.1187, 0.7244], ["O", 0.1623, 0.8189, 0.3854], ["Zr", 0.2138, 0.3661, 0.3093], ["O", 0.5767, 0.6641, 0.8989], ["Zr", 0.2794, 0.9461, 0.7823], ["O", 0.9453, 0.2146, 0.8296], ["Zr", 0.6832, 0.6864, 0.4216], ["O", 0.8184, 0.9815, 0.4962], ["Zr", 0.875, 0.2047, 0.3138], ["O", 0.0235, 0.222, 0.3683], ["Zr", 0.0368, 0.838, 0.4435], ["O", 0.393, 0.4701, 0.277], ["O", 0.2733, 0.3131, 0.4898], ["O", 0.0382, 0.1, 0.5604], ["O", 0.5012, 0.0145, 0.5681], ["Zr", 0.675, 0.6852, 0.8275], ["O", 0.0239, 0.8767, 0.5244], ["O", 0.1807, 0.4935, 0.3543], ["Zr", 0.5783, 0.8694, 0.3613], ["O", 0.7341, 0.729, 0.6092], ["O", 0.3923, 0.1354, 0.3757], ["O", 0.6184, 0.3287, 0.4091], ["Zr", 0.4324, 0.0617, 0.6503], ["O", 0.966, 0.9043, 0.6395], ["Zr", 0.1713, 0.6639, 0.3429], ["O", 0.7241, 0.5712, 0.3711], ["Zr", 0.5827, 0.8908, 0.7595], ["O", 0.0656, 0.5266, 0.6475], ["O", 0.2393, 0.9583, 0.4751], ["O", 0.9573, 0.5786, 0.3433], ["O", 0.7359, 0.4132, 0.5055], ["Zr", 0.5889, 0.2172, 0.3394], ["Zr", 0.4259, 0.308, 0.4298], ["Zr", 0.0075, 0.5369, 0.519], ["O", 0.5906, 0.6991, 0.3457], ["O", 0.4893, 0.6979, 0.7945], ["Zr", 0.8414, 0.3049, 0.7903], ["O", 0.7324, 0.8852, 0.8116], ["O", 0.6899, 0.4828, 0.6381], ["O", 0.7752, 0.0938, 0.7538], ["O", 0.5689, 0.0127, 0.6791], ["Zr", 0.2004, 0.1079, 0.5189], ["O", 0.9041, 0.5771, 0.5794], ["O", 0.3553, 0.1358, 0.8101], ["O", 0.7278, 0.6453, 0.2461], ["O", 0.4972, 0.2294, 0.6009], ["Zr", 0.7181, 0.5583, 0.5546], ["Zr", 0.1348, 0.0741, 0.663], ["Zr", 0.824, 0.4634, 0.4107], ["O", 0.3011, 0.8369, 0.6287], ["O", 0.5221, 0.5112, 0.4509], ["O", 0.4159, 0.3769, 0.7264], ["Zr", 0.505, 0.2937, 0.7801], ["O", 0.9302, 0.6371, 0.4591], ["O", 0.4303, 0.9028, 0.4761], ["O", 0.5577, 0.038, 0.3777], ["Zr", 0.9264, 0.0288, 0.7884], ["O", 0.0301, 0.0323, 0.8531], ["O", 0.5651, 0.3516, 0.2966], ["H", 0.1215, 0.6432, 0.2335], ["H", 0.7697, 0.6346, 0.2133], ["H", 0.6545, 0.1218, 0.2363], ["H", 0.9161, 0.622, 0.3235], ["H", 0.4773, 0.4496, 0.8616], ["H", 0.4999, 0.6764, 0.8923], ["H", 0.0701, 0.9748, 0.8564], ["H", 0.0102, 0.2489, 0.8591]]}, "definitions": "The barrier for holes is the channel's valence edge less the insulator's, and that for electrons is the insulator's conduction edge less the channel's. By our own rule, the glass's valence edge passes over one filled level for every 20 anions, which in oxides usually puts it 0.2 to 0.7 eV under the highest, and with nitrogen can put it further. Its conduction edge passes over up to as many empty levels that are spread over fewer than ten atoms.", "run_times": ["r²SCAN and HSE06 on the channel in our DFT code, 2 runs (3 to 12 atoms): 24 to 45 s each on 16 vCPUs (AMD EPYC, Intel Xeon).", "melt, quench and vibrations of the glass with PET-MAD, 6 runs (99 atoms): 888 to 1,535 s each on 4 vCPUs (AMD EPYC, Intel Xeon).", "r²SCAN relaxation of the glass in our DFT code, 6 runs (99 atoms): 70 to 394 s each on 16 vCPUs (AMD EPYC, Intel Xeon).", "levels of the glass in our DFT code, once with HSE06 and twice with dielectric-dependent PBE0, 6 runs (99 atoms): 195 to 486 s each on 16 vCPUs (AMD EPYC, Intel Xeon).", "melt and quench of the film with PET-MAD, 16 runs (129 atoms): 1,413 to 2,103 s each on 4 vCPUs (AMD EPYC).", "relaxation of the sheet on the film with PET-MAD and D3, 16 runs (165 atoms): 220 to 717 s each on 4 vCPUs (AMD EPYC, Intel Xeon).", "r²SCAN+rVV10 relaxation of the stack in our DFT code, 16 runs (165 atoms): 67 to 213 s each on 16 vCPUs (AMD EPYC, Intel Xeon)."]}